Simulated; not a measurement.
{"formula": "VOF2", "space_group": "P1", "property": "magnetic ground state among collinear orders", "method": {"name": "r²SCAN+U (U = 1 eV on V)", "program": "dft", "known_error": "On oxides and halides with a U in our tests, it told rightly whether a magnet has a net moment or is an antiferromagnet in 158 of 184, missed measured ordered moments by 0.3 μB on average, and gave an order to 10 of 11 that really have none. Its competing phases and elements may have used any of our builds. Put on one zero, their energies agreed within 0.13 meV per atom in nine of ten, but about one magnetic run in fifty ended in another state."}, "notes": ["The moments are spins alone, and a site's is that within a sphere whose radius is about 0.4 of its atom's shortest bond.", "A label such as V1 counts that element's sites, in the structure's order.", "In our tests on five chlorides and bromides, the gap in r²SCAN with a U was up to 1.5 eV too narrow. We have tested no fluoride, whose gap may be several eV too narrow.", "A U can give moments to a compound with one d electron that really has none, as it does the metal SrVO₃, and VO₂, whose ions really pair."], "caution": "Some of these results are doubtful; see the notes after them.", "structure": {"cell": {"a": 5.095, "b": 5.305, "c": 11.574, "alpha": 100.88, "beta": 102.41, "gamma": 89.98}, "sites": [["V", "1a", 0, 0, 0], ["V", "1a", 0.1535, 0.1074, 0.3269], ["V", "1a", 0.333, 0.3304, 0.6684], ["V", "1a", 0.4857, 0.5057, 0.9936], ["V", "1a", 0.6562, 0.6468, 0.3332], ["V", "1a", 0.8189, 0.8352, 0.6609], ["O", "1a", 0.2581, 0.1921, 0.022], ["O", "1a", 0.3823, 0.8999, 0.3011], ["O", "1a", 0.5928, 0.5216, 0.6934], ["O", "1a", 0.6548, 0.7442, 0.9734], ["O", "1a", 0.908, 0.8548, 0.3536], ["O", "1a", 0.9842, 0.0745, 0.6392], ["F", "1a", 0.0621, 0.5691, 0.6233], ["F", "1a", 0.1841, 0.6952, 0.0374], ["F", "1a", 0.2712, 0.398, 0.8311], ["F", "1a", 0.3051, 0.205, 0.4981], ["F", "1a", 0.3279, 0.409, 0.3035], ["F", "1a", 0.5119, 0.0207, 0.7012], ["F", "1a", 0.6093, 0.7155, 0.4985], ["F", "1a", 0.6421, 0.5239, 0.163], ["F", "1a", 0.727, 0.2369, 0.9535], ["F", "1a", 0.8578, 0.3517, 0.3635], ["F", "1a", 0.944, 0.0681, 0.1633], ["F", "1a", 0.978, 0.8602, 0.8308]], "relaxed_in": "r²SCAN+U (U = 1 eV on V)", "starting_structure": "a calculated one from the Materials Project"}, "values": {"magnetic_order": "ferrimagnetic", "kind_of_order_is_decided_in_this_method": false, "net_moment_μB_per_formula_unit": 0.33, "magnetisation_T": 0.078, "site_moments_μB": {"V1": 0.74, "V2": 0.77, "V3": 0.74, "V4": -0.74, "V5": 0.78, "V6": -0.74, "O1": -0.12, "O2": -0.15, "O3": -0.12, "O4": 0.12, "O5": -0.15, "O6": 0.12}, "list_of_orders": [{"order": "the ground state's order (spins opposed in none of the V2–V5 pairs at 3.54 Å, all of the V1–V4 pairs at 3.61 Å, all of the V3–V6 pairs at 3.61 Å, all of the V3–V4 pairs at 3.61 Å, none of the V1–V2 pairs at 3.63 Å and all of the V5–V6 pairs at 3.65 Å)", "energy_meV_per_magnetic_atom": -3.5}, {"order": "spins opposed in none of the V2–V5 pairs at 3.54 Å, all of the V1–V4 pairs at 3.61 Å, all of the V3–V6 pairs at 3.61 Å, all of the V3–V4 pairs at 3.61 Å, none of the V1–V2 pairs at 3.63 Å and none of the V5–V6 pairs at 3.65 Å", "energy_meV_per_magnetic_atom": -3.1}, {"order": "spins opposed in none of the V2–V5 pairs at 3.54 Å, all of the V1–V4 pairs at 3.61 Å, all of the V3–V6 pairs at 3.61 Å, all of the V3–V4 pairs at 3.61 Å, all of the V1–V2 pairs at 3.63 Å and all of the V5–V6 pairs at 3.65 Å", "energy_meV_per_magnetic_atom": -2.9}, {"order": "parallel spins", "energy_meV_per_magnetic_atom": 0}, {"order": "spins opposed in all of the V2–V5 pairs at 3.54 Å, all of the V1–V4 pairs at 3.61 Å, all of the V3–V6 pairs at 3.61 Å, all of the V3–V4 pairs at 3.61 Å, all of the V1–V2 pairs at 3.63 Å and all of the V5–V6 pairs at 3.65 Å", "energy_meV_per_magnetic_atom": 11.7}]}, "ground_state": {"method": "r²SCAN+U", "program": "dft", "energy_above_hull_meV_per_atom": 21}, "notes_on_the_results": {"notes": ["By their coarse meshes of k-points, the list's energies can be several meV off.", "The crystal lies 21 meV per atom above another structure of this formula, one from our own calculations in space group Cc.", "The magnetic order is undecided, since the lowest states are too close to rank with confidence. One of them has opposed spins and no net moment, and the values are for another. Spins are parallel out to 3.54 Å, and opposed in all of the V1–V4 pairs at 3.61 Å and in all of the V3–V6 pairs at 3.61 Å. The pairs that O or F bridges at over 140° are V–O–V at 3.54 Å (158 to 162°), all parallel; V–F–V at 3.75 Å (151 to 152°) and 3.77 Å (152 to 153°), all opposed; and V–F–V at 3.82 Å (149 to 161°), all parallel.", "This is the lowest state found from 51 collinear starts. The list's distances and energies, per V, are from rougher runs with fewer k-points, on the structure relaxed from parallel spins. With the full k-points, and relaxed only where that promised a gain, this state lies 3.5 meV per V below parallel spins. Relaxing this order promised next to no gain, so its structure is the one to which the parallel start relaxed. The list leaves out further states, from −2.7 up.", "The electrons with a U may settle in several states, and this is the lowest that a search found in this cell."]}}